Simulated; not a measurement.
{"formula": "Y2ScAuN", "space_group": "P4/mmm", "property": "optical response and colour of a metal", "method": {"name": "r²SCAN", "program": "dft", "known_error": "In our tests on 21 metals, its reflectance near 633 nm missed the measured one by 4 percentage points in the median, but by 19 to 28 in copper, TiN and AuAl₂, and in an earlier test by 38 in VN."}, "notes": ["The spectrum is that of independent particles, without local fields or spin–orbit coupling. The free electrons' damping isn't calculated, but taken as 0.1 eV. The transitions between bands are smeared by 0.1 eV, and their lifetimes, which would smooth peaks and dips, are left out.", "A reflectance is a flat surface's at normal incidence, and the colour is that of its mirror reflection in daylight. They and ε are means over polarisations. The film is free-standing and has that mean ε, and the sunlight is AM1.5G. The sphere is far smaller than the wavelength, and a value for a range is a mean over photon energy. The dip is the lowest clear local minimum from 390 to 750 nm, and its place is only rough.", "r²SCAN puts the filled d bands of Au too high, so any transitions from them begin too low, in a true metal by some tenths of an eV.", "The lowest plasmon is taken as the first energy at which ε₁ rises through zero with an ε₂ under 2, or under 5 if that zero is sharp. The strongest peak of energy loss can lie far higher. Over 8 eV ε₁ often grazes zero, so the plasmon can be many eV wide, and another zero could have counted. Its energy hasn't been tested against measurement."], "values": {"unscreened_plasma_energy_of_free_electrons_eV": 2.69, "least_unscreened_plasma_energy_over_polarisations_eV": 1.83, "polarisation_of_plasmon_and_onset": "along c", "lowest_plasmon_eV": 12.58, "interband_onset_eV": null, "reflectance_percent": {"450 nm": 37, "550 nm": 46, "633 nm": 40, "650 nm": 39}, "permittivity_at_633_nm": {"ε1": 7.5, "ε2": 13}, "dip_in_reflectance": {"wavelength_nm": 420, "reflectance_percent": 32}, "interband_ε2": {"0.5 eV": 20, "0.75 eV": 21, "1 eV": 18, "1.25 eV": 16, "1.5 eV": 13, "2 eV": 13, "3 eV": 8.2, "5 eV": 6.7}, "colour_CIELAB": {"L*": 72, "a*": -8, "b*": 8, "C*": 11}, "sunlight_absorbed_by_an_opaque_piece_percent": 55, "daylight_through_a_10_nm_film_percent": 31, "width_of_hyperbolic_range_eV": 0.0, "absorption_of_a_small_sphere_in_water_um2_per_um3": {"400 to 700 nm": 18, "700 to 1350 nm": 7.9}, "mean_interband_ε2_from_800_to_2500_nm": 18}, "structure": {"cell": {"a": 4.829, "c": 4.261}, "sites": [["Y", "2e", 0, 0.5, 0.5], ["Sc", "1a", 0, 0, 0], ["Au", "1c", 0.5, 0.5, 0], ["N", "1b", 0, 0, 0.5]], "relaxed_in": "r²SCAN", "starting_structure": "a calculated one from the Alexandria database"}, "ground_state": {"method": "r²SCAN", "program": "dft", "energy_above_hull_meV_per_atom": 100, "magnetic_order": "none"}, "notes_on_the_results": {"notes": ["The free electrons' plasma energy is 2.69 eV (1.8 across c and 3.9 along c). The plasmon is given for light polarised along c, where the crystal conducts best. That polarisation's ε₁ first rises through zero at 1.43 eV, but with an ε₂ of 10 that is too damped to count as a plasmon. The lowest zero that is sharp, or has little loss, is the plasmon at 12.58 eV.", "Up to 8 eV, the mean ε₂ of the transitions between bands has local peaks of 15 at 2.2 eV, 7.8 at 4.5 eV and 7.5 at 5.7 eV. For light polarised along c, the ε₂ of the transitions between bands is already over 1 at 0.3 eV, the lowest energy that is looked at, so no onset is given. A clear window, in which it stays under 1 just above the plasmon, is looked for only where the plasmon lies under 5 eV.", "At 633 nm, by axis, ε is 8.9 + 15i across c and 4.6 + 7.5i along c. Depending on the polarisation, it reflects 44% across c and 31% along c, a contrast of 13 points.", "Between 0.5 and 5 eV, a small sphere of it in water absorbs with its most prominent peak at 3.92 eV, where its cross-section for each volume is 45 μm² per μm³ and ε is 0.02 + 6.5i for the polarisation that absorbs most. By 5 eV that cross-section has risen further, to 58. The sphere's plasmon needs ε₁ near −3.5 and a small ε₂.", "From 0.33 eV to 1.43 eV, ε₁ is negative for one polarisation and positive for another, and that is the widest of several such stretches. But to count as hyperbolic it has to be larger in size than ε₂ in both, and no such range is 0.05 eV wide. Within that stretch it comes nearest at 0.55 eV, where ε is 16 + 25i across c and −31 + 25i along c."]}, "run_times": {"this_property": ["r²SCAN single point with independent-particle optics (5 atoms, 588 k-points, 294-point k-mesh for the optics, 75 bands, k·p interpolation between the k-points): 24 s on 4 vCPUs (AMD EPYC)."]}}